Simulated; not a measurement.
{"formula": "TaSe2", "space_group": "R-3m", "property": "relaxed structure and formation energy", "method": {"name": "r²SCAN+rVV10", "program": "dft", "known_error": "On layered crystals in our tests, it missed measured formation enthalpies by 0.08 eV per atom and volumes by 1.9% on average. Its competing phases and elements may have used any of our builds. Put on one zero, their energies agreed within 0.13 meV per atom in nine of ten, but about one magnetic run in fifty ended in another state."}, "notes": ["A learned potential took the relaxation's first steps, and DFT finished it. No distortion of lower symmetry was looked for, except any that an order of spins or orbitals brings, so the crystal may be unstable against one.", "The values with spin–orbit coupling rest on a further run, with no atom moved. All the others leave it out.", "In our tests the cohesive energies of 22 transition metals missed by 0.4 eV per atom on average, and a compound carries its elements' errors in proportion.", "The states at the Fermi level are averaged over about 0.1 eV.", "The formation energy is relative to bcc Ta and trigonal Se."], "values": {"formation_energy_eV_per_atom": -0.905, "energy_above_hull_meV_per_atom": 38, "cohesive_energy_eV_per_atom": 5.49, "band_gap_eV": 0.0, "states_at_fermi_level_per_eV_per_atom": 0.54, "unenhanced_sommerfeld_coefficient_mJ_per_K2_per_mol_of_atoms": 1.28, "density_g_per_cm3": 8.33, "volume_Å3_per_atom": 22.52, "magnetic_order": "none", "formation_energy_with_spin_orbit_eV_per_atom": -0.901, "band_gap_with_spin_orbit_eV": 0.0, "states_at_fermi_level_with_spin_orbit_per_eV_per_atom": 0.56, "dimensions_of_bonding": 2, "is_polar": false, "nearest_neighbours_Å": {"Ta–Se": 2.59}, "neighbours": {"Ta": "6 Se at 2.59 Å and 6 Ta at 3.48 Å [TaSe₆ octahedron, angles 84 to 96°]", "Se": "3 Ta at 2.59 Å"}, "lowest_mixture_of_other_formulas": [{"formula": "Ta7Se12", "space_group": "C2/m", "share_of_atoms": 0.704, "formation_energy_eV_per_atom": -0.915, "structure_is_by_analogy": true}, {"formula": "TaSe3", "space_group": "P2_1/m", "share_of_atoms": 0.296, "formation_energy_eV_per_atom": -0.762, "structure_is_from": "the Materials Project"}], "energy_above_that_mixture_meV_per_atom": -35}, "measured": ["Measured on TaSe2 (P63/mmc): Sommerfeld coefficient 1.5 mJ/(K² mol of atoms) (with the Fermi surface partly gapped by charge-density waves, from the heat capacity).", "Measured on TaSe2 (2H, P63/mmc): band gap 0 eV (a metal, no gap).", "Measured on Se2Ta (phase not stated): band gap 0 eV (a metal, no gap).", "Measured: density 8.593 g/cm³ (CdCl2 type, powder, X-ray density).", "Measured on TaSe2 (P63/mmc): volume 21.58 Å³/atom (diffraction).", "Measured on TaSe2 (P63/mmc): volume 21.75 Å³/atom (diffraction)."], "structure": {"cell": {"a": 3.481, "c": 19.314}, "sites": [["Ta", "3a", 0, 0, 0], ["Se", "6c", 0, 0, 0.2486]], "relaxed_in": "r²SCAN+rVV10", "before_relaxation": {"source": "a calculated one from the Materials Project", "space_group": "R-3m", "cell": {"a": 3.509, "c": 19.937}, "sites": [["Ta", "3a", 0, 0, 0], ["Se", "6c", 0, 0, 0.2516]]}}, "notes_on_the_results": {"notes": ["The hull is built from a list of measured and predicted phases of these elements, in the same method. Most of those were relaxed by a learned potential and then loosely by DFT, which in a few left the potential's cell as it was. Where a further search of such a phase's structure and magnetic order ended lower and lowers the hull, that result counts.", "Through its 6 Se, Ta shares edges with 6 Ta.", "The strongest bonds, judged by their lengths, form layers, and the shortest contact between those is Se–Se at 3.75 Å.", "The crystal lies 38 meV per atom above another structure of this formula, a measured one (COD 2310532) in space group P6_3/mmc. That structure has a formation energy of −0.943 eV per atom and 22.2 Å³ per atom, and is listed with 6 atoms in its primitive cell.", "No lower state came from starting with parallel or opposed spins. The relaxation ended with a net 0.06 μB in its cell of 3 atoms, which counts as only a trace, so the final run had no spin."]}, "run_times": {"relaxation_and_ground_state": ["The learned potential PET-MAD, first guess at the structure, which DFT may not use (3 atoms): 14 s on 4 vCPUs (AMD EPYC).", "r²SCAN+rVV10 single point, 7 runs: from 4 s (3 atoms, 722 k-points, light settings) to 9 s (6 atoms, 361 k-points, spin-polarised, light settings) on 4 vCPUs (AMD EPYC), summing to 41 s.", "r²SCAN+rVV10 single point, 2 runs (6 atoms, 392 k-points, spin-polarised, light settings): 6 to 7 s each on 16 vCPUs (AMD EPYC).", "r²SCAN+rVV10 relaxation, 3 runs (3 atoms): from 10 s (3,200 k-points, 6 steps) to 11 s (578 k-points, spin-polarised, 7 steps) on 16 vCPUs (AMD EPYC), summing to 32 s.", "r²SCAN+rVV10 single point with band energies (3 atoms, 722 k-points, bands at 319 k-points): 8 s on 4 vCPUs (AMD EPYC).", "r²SCAN+rVV10 single point with density of states (3 atoms, 2,646 k-points): 8 s on 4 vCPUs (AMD EPYC).", "r²SCAN+rVV10+SOC single point with density of states (3 atoms, 2,646 k-points): 11 s on 16 vCPUs (AMD EPYC).", "Together these used 20 vCPU-minutes."]}}